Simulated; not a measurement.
{"formula": "CuInZrTe2S", "space_group": "Cmcm", "property": "elastic stiffness", "method": {"name": "r²SCAN, from the stresses under strains of about 2% with the atoms relaxed, at 0 K", "program": "dft", "known_error": "In our tests of r²SCAN on semiconductors and insulators without moments, the bulk modulus was typically 6% from the measured one (167 crystals), and the shear modulus 4%, mostly too high (57). The strained cells have tetrahedra with Blöchl's correction."}, "notes": ["The constants are the independent ones, in Voigt's notation, with x along a and y in the plane of a and b.", "The first three moduli are a polycrystal's, as Hill's means of Reuss's and Voigt's bounds, and they give the sound speeds and the Debye temperature. The hydrostatic bulk modulus is a single crystal's, in the limit of zero pressure. The minimum conductivity is Cahill's estimate of what vibrations alone would carry in the same solid fully disordered, at high temperature, and isn't the crystal's.", "An elastically stable crystal can still have unstable vibrations.", "The values leave out spin–orbit coupling.", "The remaining notes are on the crystal's structure and ground state.", "r²SCAN puts Cu's and Ag's filled d levels too high, so such a compound's gap is typically 0.6 to 1.1 eV too narrow, and can close."], "caution": "Some of these results are doubtful; see the notes after them.", "values": {"bulk_modulus_GPa": 37.0, "shear_modulus_GPa": 24.1, "young_modulus_GPa": 59.4, "poisson_ratio": 0.23, "elastically_stable": true, "elastic_constants_GPa": {"C11": 81.3, "C12": 20.5, "C13": 15.6, "C22": 51.6, "C23": 14.2, "C33": 113, "C44": 17.8, "C55": 24.1, "C66": 20.0}, "density_g_per_cm3": 6.16, "hydrostatic_bulk_modulus_GPa": 35.5, "bulk_modulus_bounds_GPa": [35.5, 38.5], "shear_modulus_bounds_GPa": [22.8, 25.4], "universal_anisotropy_index": 0.66, "bulk_over_shear_modulus": 1.53, "young_moduli_along_x_y_z_GPa": [72.2, 45.5, 108], "linear_compressibilities_along_x_y_z_per_TPa": [7.43, 14.8, 5.96], "longitudinal_sound_speed_km_per_s": 3.35, "transverse_sound_speed_km_per_s": 1.98, "mean_sound_speed_km_per_s": 2.19, "debye_temperature_K": 223, "minimum_lattice_thermal_conductivity_W_per_m_K": 0.48}, "structure": {"cell": {"a": 3.958, "b": 15.061, "c": 10.078}, "sites": [["Cu", "4c", 0, 0.4739, 0.25], ["In", "4c", 0, 0.7184, 0.25], ["Zr", "4a", 0, 0, 0], ["Te", "8f", 0, 0.3625, 0.054], ["S", "4c", 0, 0.0551, 0.25]], "relaxed_in": "r²SCAN", "starting_structure": "a calculated one from the Open Quantum Materials Database"}, "ground_state": {"method": "r²SCAN", "program": "dft", "energy_above_hull_meV_per_atom": 96, "magnetic_order": "none"}, "notes_on_the_results": {"notes": ["A strain moves atoms by up to 0.21 Å, so a constant may depend on the strain's size. In one such metal, a shear constant was two fifths lower at a third of the strain, and in another it hardly changed."]}, "run_times": {"this_property": ["r²SCAN relaxation in a fixed cell for the elastic constants, 15 runs (12 atoms, 2,023 k-points): from 32 s (1 step) to 3.9 min (6 steps) on 16 vCPUs, summing to 26 min.", "r²SCAN single point for the elastic constants (12 atoms, 2,023 k-points): 43 s on 16 vCPUs (AMD EPYC).", "Together these used 7.1 vCPU-hours."]}}